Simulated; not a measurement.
{"material": "Fm-3m LaSb(100) on Fm-3m HfB₁₂(100)", "family": "joints between two conductors", "design": {"substrate": "HfB12", "film": "LaSb", "fit": 1}, "method": "One abrupt interface between two stoichiometric slabs in vacuum, at 0 K, with the film strained to the substrate. Indices are on the axes of each space group's standard setting. Each crystal was relaxed beforehand in r²SCAN+rVV10 in VASP. The learned potential PET-MAD ranked its faces and endings, and with D3 chose the arrangement, and but for magnetic metals and some other magnets set the film's thinning and inner displacements and each slab's far face, which DFT holds as they are. r²SCAN+rVV10 in our DFT code (PAW, 480 eV, dipole correction) relaxed up to 6 Å on each side of the interface, and the same atoms of each slab alone, for up to three pairs of endings. The values are those of the pair with the highest work of separation less the cost of its two cuts, which is the potential's less what the bare slabs gain in DFT.", "check_against_measurements": {"summary": "The works were compared with published values for 30 pairs. The 6 pairs of solid elements, whose values rest on estimated surface energies, were 0.27 J/m² off (root mean square), but the 24 of a metal on a carbide, nitride or boride, mostly measured as liquid drops and then raised by 28% (the median by which the solid metals' calculated surface energies exceed their liquids' measured surface tensions), were 1.3 J/m² too high on average, and their differences hardly beat predicting none (1.15 against 1.26 J/m²). The work functions of 41 faces, nearly all of elements, were 0.31 eV off, and 0.11 eV too low on average. Works between other compounds, and the distance, are unchecked. About a fifth of the library was added after this comparison: most of its magnets, ordered alloys and semimetals, every crystal of over 24 atoms, and those with Pr, Nd or a noble gas.", "properties": {"work of separation": {"bar": "missed, with an error in a change of 1.18 J/m², against a bar of 0.45 and 1.44 for predicting no change", "least_change_taken_as_resolved": "1.45 J/m²"}, "contact potential": {"bar": "missed, with an error in a change of 0.41 eV, against a bar of 0.30 and 0.82 for predicting no change", "least_change_taken_as_resolved": "0.45 eV"}}}, "warnings": ["Nothing tests how far the two crystals would react in time, or whether this interface could be grown. Other faces, endings or oxygen contents can give very different values."], "caution": "Some of these results are doubtful; see the notes after them.", "substrate": {"formula": "HfB12", "space_group": "Fm-3m", "lattice_lengths_A": [7.364, 7.364, 7.364], "face": "(100)", "cells_in_the_ending": 1, "outer_planes_before_relaxing": "B₄, B₄ at 1.2 Å, HfB₄ at 2.4 Å", "on_the_relaxed_bare_face": "each element's outermost atom lies at a depth of 0.0 Å for B and 2.5 Å for Hf", "bare_work_function_eV": 4.76}, "film": {"formula": "LaSb", "space_group": "Fm-3m", "lattice_lengths_A": [6.539, 6.539, 6.539], "face": "(100)", "cells_in_the_ending": 1, "outer_planes_before_relaxing": "LaSb, LaSb at 3.3 Å", "on_the_relaxed_bare_face": "each element's outermost atom lies at a depth of 0.0 Å for Sb and 0.1 Å for La", "note": "The lattice lengths are the unstrained crystal's, and the bare levels the strained film's.", "bare_work_function_eV": 3.93}, "fit": "5 cells of LaSb(100) on 4 of HfB₁₂(100), with [031] along [011], in 108.4 Å² and 196 atoms; the film is strained by +0.7% and +0.7% in the plane and +0.1% along its normal", "values": {"work_of_separation_J_per_m2": 1.56, "shortest_distance_across_A": 2.21, "contact_potential_eV": -0.82}, "standard_errors": {"contact_potential_eV": 0.08}, "definitions": {"work_of_separation_J_per_m2": "The energy to part the interface into two relaxed slabs, with the film still strained.", "shortest_distance_across_A": "The shortest distance between an atom of the substrate and one of the film.", "contact_potential_eV": "The film's work function less the substrate's, on the bare faces that join.", "standard_errors": "Rough allowances for tied endings, a field in a slab, charge in r²SCAN's bands or a semimetal's gap on the k-mesh. They aren't statistical, and leave out the method's own error."}, "search": ["the learned potential PET-MAD, with D3's dispersion, relaxed 32 placings of 2 pairs of endings, and has a work of separation of 1.86 J/m² for this one", "HfB₁₂ ends, before relaxing and in one cell of its face, in B₄, B₄ at 1.2 Å, HfB₄ at 2.4 Å", "LaSb ends, before relaxing and in one cell of its face, in LaSb, LaSb at 3.3 Å"], "other_endings": ["in the same DFT with HfB₁₂ ending in HfB₄, B₄ at 1.3 Å, B₄ at 2.4 Å, which ranks 0.35 J/m² behind: contact potential −0.05 eV and work of separation 1.07 J/m², with a bare work function of 3.99 eV for HfB₁₂ and Sb–B nearest across (its joined cell's furthest atom, of B, moved 0.46 Å)"], "bonding": "shortest distance across 2.21 Å (Sb–B, the film's atom first); contacts within 1.17 times their covalent radii and 0.7 Å of both atoms' shortest: Sb–B 8.3 per nm² at 2.21–2.54 Å, La–B 21.2 per nm² at 2.56–3.38 Å", "structure": {"cell_A": [[10.414, 0.0, 0.0], [0.0, 10.414, 0.0], [0.0, 0.0, 35.84]], "symbols": "Hf B B B B B B B B B B B B Hf B B B B B B B B B B B B Hf B B B B B B B B B B B B Hf B B B B B B B B B B B B Hf B B B B B B B B B B B B Hf B B B B B B B B B B B B Hf B B B B B B B B B B B B Hf B B B B B B B B B B B B Hf B B B B B B B B B B B B Hf B B B B B B B B B B B B Hf B B B B B B B B B B B B Hf B B B B B B B B B B B B La Sb La Sb La Sb La Sb La Sb La Sb La Sb La Sb La Sb La Sb La Sb La Sb La Sb La Sb La Sb La Sb La Sb La Sb La Sb La Sb", "substrate_atoms": 156, "positions_from_the_learned_potential_A": [[2.69, 2.52, 7.55], [3.69, 0.27, 7.02], [2.06, 0.06, 7.28], [5.15, 3.14, 7.29], [10.14, 1.52, 7.01], [0.92, 0.89, 8.25], [4.32, 4.28, 8.26], [1.0, 4.2, 8.16], [4.39, 0.82, 8.51], [1.73, 1.68, 9.56], [3.52, 3.48, 9.56], [1.74, 3.47, 9.53], [3.52, 1.69, 9.67], [10.41, 0.0, 10.86], [0.86, 2.62, 10.82], [4.39, 2.64, 10.85], [2.57, 0.82, 10.85], [2.59, 4.35, 10.82], [3.49, 3.49, 12.09], [1.72, 1.72, 12.09], [3.49, 1.72, 12.09], [1.72, 3.49, 12.09], [4.19, 4.32, 13.44], [0.93, 0.9, 13.35], [4.35, 0.92, 13.27], [0.96, 4.25, 13.47], [2.64, 2.4, 14.27], [3.53, 10.38, 14.58], [1.83, 10.4, 14.58], [10.22, 3.44, 14.59], [10.39, 1.71, 14.6], [0.78, 0.51, 16.07], [4.08, 4.36, 15.37], [0.99, 4.16, 15.66], [4.32, 1.07, 15.78], [1.59, 1.41, 17.26], [3.07, 3.58, 16.3], [1.73, 2.96, 16.75], [3.21, 1.98, 16.82], [2.69, 7.73, 7.55], [3.69, 5.48, 7.02], [2.06, 5.27, 7.28], [5.15, 8.35, 7.29], [10.14, 6.72, 7.01], [0.92, 6.09, 8.25], [4.32, 9.49, 8.26], [1.0, 9.41, 8.16], [4.39, 6.03, 8.51], [1.73, 6.89, 9.56], [3.52, 8.69, 9.56], [1.74, 8.68, 9.53], [3.52, 6.9, 9.67], [10.41, 5.21, 10.86], [0.86, 7.82, 10.82], [4.39, 7.85, 10.85], [2.57, 6.02, 10.85], [2.59, 9.56, 10.82], [3.49, 8.69, 12.09], [1.72, 6.93, 12.09], [3.49, 6.93, 12.09], [1.72, 8.69, 12.09], [4.35, 9.59, 13.23], [0.74, 5.99, 13.18], [4.44, 6.04, 13.13], [0.9, 9.54, 13.3], [2.57, 7.97, 14.22], [3.44, 5.66, 14.48], [1.65, 5.56, 14.59], [0.05, 8.55, 14.55], [0.22, 6.83, 14.58], [0.64, 5.85, 16.08], [4.52, 9.75, 16.0], [1.15, 9.25, 15.74], [4.43, 6.0, 15.93], [1.64, 6.66, 17.23], [3.68, 8.78, 17.09], [2.17, 8.2, 16.67], [3.38, 6.97, 16.98], [7.9, 2.52, 7.55], [8.9, 0.27, 7.02], [7.27, 0.06, 7.28], [10.35, 3.14, 7.29], [4.93, 1.52, 7.01], [6.13, 0.89, 8.25], [9.53, 4.28, 8.26], [6.21, 4.2, 8.16], [9.6, 0.82, 8.51], [6.93, 1.68, 9.56], [8.73, 3.48, 9.56], [6.94, 3.47, 9.53], [8.73, 1.69, 9.67], [5.2, 0.0, 10.86], [6.06, 2.62, 10.82], [9.6, 2.64, 10.85], [7.77, 0.82, 10.85], [7.8, 4.35, 10.82], [8.69, 3.49, 12.09], [6.93, 1.72, 12.09], [8.69, 1.72, 12.09], [6.93, 3.49, 12.09], [9.59, 4.36, 13.23], [6.11, 0.88, 13.28], [9.59, 0.82, 13.25], [5.95, 4.46, 13.14], [7.9, 2.37, 14.31], [8.75, 10.38, 14.56], [7.06, 10.41, 14.5], [5.41, 3.58, 14.51], [5.25, 1.88, 14.48], [6.17, 0.99, 15.69], [9.59, 4.4, 16.05], [5.69, 4.58, 15.99], [9.5, 0.88, 15.87], [7.06, 2.1, 16.65], [8.33, 3.3, 17.01], [6.49, 3.59, 17.09], [8.6, 1.61, 17.09], [7.9, 7.73, 7.55], [8.9, 5.48, 7.02], [7.27, 5.27, 7.28], [10.35, 8.35, 7.29], [4.93, 6.72, 7.01], [6.13, 6.09, 8.25], [9.53, 9.49, 8.26], [6.21, 9.41, 8.16], [9.6, 6.03, 8.51], [6.93, 6.89, 9.56], [8.73, 8.69, 9.56], [6.94, 8.68, 9.53], [8.73, 6.9, 9.67], [5.2, 5.21, 10.86], [6.06, 7.82, 10.82], [9.6, 7.85, 10.85], [7.77, 6.02, 10.85], [7.8, 9.56, 10.82], [8.69, 8.69, 12.09], [6.93, 6.93, 12.09], [8.69, 6.93, 12.09], [6.93, 8.69, 12.09], [9.56, 9.46, 13.31], [6.16, 6.18, 13.49], [9.41, 6.11, 13.48], [6.1, 9.51, 13.32], [7.8, 7.99, 14.31], [8.62, 4.88, 14.6], [6.84, 4.84, 14.58], [5.06, 8.72, 14.59], [4.89, 6.97, 14.52], [6.13, 6.2, 15.47], [9.87, 9.61, 16.0], [6.26, 9.56, 15.77], [9.36, 6.17, 15.64], [7.0, 7.04, 16.5], [8.98, 8.87, 17.24], [7.35, 8.62, 16.7], [8.57, 7.36, 16.65], [8.94, 10.25, 28.66], [9.98, 2.96, 28.83], [9.98, 2.96, 25.55], [8.93, 10.25, 25.51], [8.91, 10.29, 22.29], [10.01, 2.96, 22.26], [10.26, 3.06, 18.87], [8.78, 0.04, 18.97], [0.61, 6.09, 28.66], [1.65, 9.21, 28.83], [1.65, 9.21, 25.55], [0.6, 6.08, 25.51], [0.63, 6.09, 22.34], [1.61, 9.24, 22.28], [1.29, 9.22, 18.81], [0.84, 6.08, 19.26], [4.77, 8.17, 28.66], [5.81, 0.88, 28.83], [5.82, 0.88, 25.55], [4.77, 8.17, 25.51], [4.71, 8.19, 22.23], [5.8, 0.86, 22.24], [5.68, 0.52, 18.31], [4.55, 7.87, 18.99], [6.85, 4.0, 28.66], [7.9, 7.12, 28.83], [7.9, 7.13, 25.55], [6.85, 4.0, 25.51], [6.86, 3.98, 22.28], [7.87, 7.17, 22.37], [7.89, 7.18, 19.19], [7.16, 4.01, 19.17], [2.69, 1.92, 28.66], [3.73, 5.04, 28.83], [3.74, 5.04, 25.55], [2.68, 1.92, 25.51], [2.73, 1.93, 22.34], [3.77, 5.02, 22.23], [3.95, 4.71, 18.5], [2.78, 1.6, 19.18]], "relaxed_positions_A": [[2.69, 2.52, 7.55], [3.69, 0.27, 7.02], [2.06, 0.06, 7.28], [5.15, 3.14, 7.29], [10.14, 1.52, 7.01], [0.92, 0.89, 8.25], [4.32, 4.28, 8.26], [1.0, 4.2, 8.16], [4.39, 0.82, 8.51], [1.73, 1.68, 9.56], [3.52, 3.48, 9.56], [1.74, 3.47, 9.53], [3.52, 1.69, 9.67], [10.41, 0.0, 10.86], [0.86, 2.62, 10.82], [4.39, 2.64, 10.85], [2.57, 0.82, 10.85], [2.59, 4.35, 10.82], [3.49, 3.49, 12.09], [1.72, 1.72, 12.09], [3.49, 1.72, 12.09], [1.72, 3.49, 12.09], [4.21, 4.36, 13.4], [0.93, 0.9, 13.34], [4.35, 0.91, 13.26], [0.93, 4.28, 13.42], [2.66, 2.44, 14.27], [3.52, 10.43, 14.57], [1.82, 10.44, 14.57], [10.3, 3.4, 14.61], [10.4, 1.68, 14.63], [0.77, 0.49, 16.08], [4.05, 4.38, 15.44], [1.0, 4.18, 15.72], [4.31, 1.08, 15.79], [1.6, 1.36, 17.28], [2.97, 3.64, 16.35], [1.71, 2.94, 16.9], [3.14, 1.96, 16.77], [2.69, 7.73, 7.55], [3.69, 5.48, 7.02], [2.06, 5.27, 7.28], [5.15, 8.35, 7.29], [10.14, 6.72, 7.01], [0.92, 6.09, 8.25], [4.32, 9.49, 8.26], [1.0, 9.41, 8.16], [4.39, 6.03, 8.51], [1.73, 6.89, 9.56], [3.52, 8.69, 9.56], [1.74, 8.68, 9.53], [3.52, 6.9, 9.67], [10.41, 5.21, 10.86], [0.86, 7.82, 10.82], [4.39, 7.85, 10.85], [2.57, 6.02, 10.85], [2.59, 9.56, 10.82], [3.49, 8.69, 12.09], [1.72, 6.93, 12.09], [3.49, 6.93, 12.09], [1.72, 8.69, 12.09], [4.34, 9.57, 13.26], [0.77, 6.02, 13.19], [4.38, 6.11, 13.19], [0.91, 9.52, 13.31], [2.64, 7.96, 14.25], [3.39, 5.6, 14.49], [1.64, 5.53, 14.6], [0.04, 8.54, 14.54], [0.19, 6.83, 14.58], [0.64, 5.87, 16.09], [4.51, 9.75, 15.99], [1.13, 9.25, 15.71], [4.39, 6.02, 15.94], [1.62, 6.68, 17.26], [3.64, 8.79, 17.08], [2.13, 8.24, 16.72], [3.34, 6.96, 16.99], [7.9, 2.52, 7.55], [8.9, 0.27, 7.02], [7.27, 0.06, 7.28], [10.35, 3.14, 7.29], [4.93, 1.52, 7.01], [6.13, 0.89, 8.25], [9.53, 4.28, 8.26], [6.21, 4.2, 8.16], [9.6, 0.82, 8.51], [6.93, 1.68, 9.56], [8.73, 3.48, 9.56], [6.94, 3.47, 9.53], [8.73, 1.69, 9.67], [5.2, 0.0, 10.86], [6.06, 2.62, 10.82], [9.6, 2.64, 10.85], [7.77, 0.82, 10.85], [7.8, 4.35, 10.82], [8.69, 3.49, 12.09], [6.93, 1.72, 12.09], [8.69, 1.72, 12.09], [6.93, 3.49, 12.09], [9.54, 4.3, 13.29], [6.12, 0.9, 13.3], [9.59, 0.82, 13.24], [6.01, 4.39, 13.19], [7.84, 2.44, 14.29], [8.76, 10.39, 14.57], [7.08, 10.41, 14.49], [5.33, 3.56, 14.52], [5.21, 1.87, 14.48], [6.17, 1.0, 15.66], [9.6, 4.4, 16.08], [5.67, 4.53, 16.01], [9.5, 0.86, 15.9], [7.09, 2.05, 16.67], [8.39, 3.27, 17.06], [6.46, 3.53, 17.11], [8.62, 1.58, 17.18], [7.9, 7.73, 7.55], [8.9, 5.48, 7.02], [7.27, 5.27, 7.28], [10.35, 8.35, 7.29], [4.93, 6.72, 7.01], [6.13, 6.09, 8.25], [9.53, 9.49, 8.26], [6.21, 9.41, 8.16], [9.6, 6.03, 8.51], [6.93, 6.89, 9.56], [8.73, 8.69, 9.56], [6.94, 8.68, 9.53], [8.73, 6.9, 9.67], [5.2, 5.21, 10.86], [6.06, 7.82, 10.82], [9.6, 7.85, 10.85], [7.77, 6.02, 10.85], [7.8, 9.56, 10.82], [8.69, 8.69, 12.09], [6.93, 6.93, 12.09], [8.69, 6.93, 12.09], [6.93, 8.69, 12.09], [9.55, 9.45, 13.33], [6.14, 6.14, 13.43], [9.42, 6.08, 13.44], [6.11, 9.52, 13.31], [7.75, 7.95, 14.36], [8.59, 4.94, 14.64], [6.83, 4.89, 14.62], [5.13, 8.72, 14.59], [5.02, 7.01, 14.55], [6.1, 6.17, 15.63], [9.86, 9.59, 15.98], [6.27, 9.56, 15.78], [9.35, 6.17, 15.68], [6.96, 7.02, 16.68], [8.98, 8.88, 17.24], [7.31, 8.61, 16.78], [8.56, 7.32, 16.76], [8.96, 10.16, 28.74], [10.0, 2.87, 28.9], [10.01, 2.87, 25.62], [8.96, 10.16, 25.59], [8.94, 10.2, 22.37], [10.03, 2.88, 22.36], [10.26, 2.96, 19.07], [8.87, -0.0, 19.02], [0.63, 6.0, 28.74], [1.67, 9.12, 28.9], [1.68, 9.12, 25.62], [0.62, 5.99, 25.59], [0.68, 6.02, 22.38], [1.64, 9.14, 22.36], [1.38, 9.11, 19.0], [0.67, 6.03, 19.24], [4.79, 8.08, 28.74], [5.84, 0.79, 28.9], [5.84, 0.79, 25.62], [4.79, 8.07, 25.59], [4.74, 8.08, 22.31], [5.82, 0.77, 22.23], [5.79, 0.54, 18.46], [4.56, 7.89, 19.01], [6.88, 3.91, 28.74], [7.92, 7.03, 28.9], [7.92, 7.04, 25.62], [6.87, 3.91, 25.59], [6.89, 3.89, 22.35], [7.91, 7.05, 22.46], [7.88, 7.27, 19.29], [7.16, 4.07, 19.14], [2.71, 1.83, 28.74], [3.75, 4.95, 28.9], [3.76, 4.95, 25.62], [2.71, 1.83, 25.59], [2.75, 1.83, 22.4], [3.81, 4.92, 22.26], [3.79, 4.77, 18.67], [2.82, 1.56, 19.23]], "largest_force_eV_per_A": 0.031}, "notes_on_the_results": {"warnings": ["LaSb has few states at its Fermi level, which its faces, strain or doping can therefore move, and it's calculated without spin–orbit coupling. On this k-mesh its slab shows a gap of 0.16 eV, within which that level is unsure, and the standard errors allow half of it."]}, "run_times": ["structure search with the learned potential PET-MAD and D3 (196 atoms): 629 s on 16 vCPUs (AMD EPYC).", "r²SCAN+rVV10 relaxation of a slab in our DFT code, 5 runs (40 to 196 atoms): 49 to 742 s each on 16 vCPUs (AMD EPYC, Intel Xeon).", "r²SCAN+rVV10 single point of a slab in our DFT code, 2 runs (196 atoms): 443 to 595 s each on 60 vCPUs (Intel Xeon).", "r²SCAN+rVV10 single point of a slab in our DFT code, 3 runs (40 to 156 atoms): 102 to 541 s each on 16 vCPUs (AMD EPYC, Intel Xeon)."]}